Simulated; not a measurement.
{"formula": "SrZn11Ga", "space_group": "C2/m", "property": "Bader charges", "method": {"name": "r²SCAN, with Bader's analysis of the density", "program": "our DFT code", "known_error": "In our tests on over 100 crystals, our DFT code's and VASP's mean charges of an element differed by 0.01 e in the median, and by about 0.3 e at most, in perchlorates, where our DFT code's match a calculation with all the electrons."}, "notes": ["Sites are numbered by element in the order of the structure's list, and are given only where an element's atoms differ by 0.05 e or more.", "A Bader charge is not an oxidation state: in a salt it's usually smaller, and in an alloy it also counts how the atoms share the space.", "Our own script averages the atoms' charges, and gives any maximum of the density on a bond between two like atoms of a non-metal or metalloid to those atoms.", "Electrons between the atoms, as in an electride, count as an atom's unless the density has a maximum there."], "values": {"mean_charges_e": {"Sr": 1.28, "Zn": -0.09, "Ga": -0.25}, "charges_of_unlike_sites_e": {"Zn1": -0.13, "Zn2": -0.13, "Zn3": -0.14, "Zn4": -0.03}, "mean_basin_volumes_Å3": {"Sr": 17.9, "Zn": 15.7, "Ga": 17.3}}, "structure": {"cell": {"a": 5.222, "b": 12.627, "c": 6.828, "beta": 112.28}, "sites": [["Sr", "2a", 0, 0, 0], ["Zn", "2c", 0, 0, 0.5], ["Zn", "4e", 0.25, 0.25, 0], ["Zn", "8j", 0.1144, 0.3856, 0.2253], ["Zn", "8j", 0.1638, 0.18, 0.3563], ["Ga", "2d", 0, 0.5, 0.5]], "relaxed_in": "r²SCAN", "starting_structure": "a calculated one from the Alexandria database"}, "ground_state": {"method": "r²SCAN", "program": "our DFT code", "energy_above_hull_meV_per_atom": 93, "magnetic_order": "none"}, "run_times": {"this_property": ["Our DFT code, r²SCAN single point with Bader charges (13 atoms, 450 k-points): 24 s on 16 vCPUs (Intel Xeon)."]}}